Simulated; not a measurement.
{"formula": "Ba2As", "space_group": "Cmce", "property": "orbital make-up of the electronic states", "method": {"name": "r²SCAN+rVV10, with Löwdin's projections of the states", "program": "our DFT code", "known_error": "In our tests on 61 crystals, our DFT code and VASP agreed within 0.05 eV on a centre and 1 point on a share nine times in ten, but another choice of orbitals often changes a share by 10 to 60% of itself, and typically moves a centre by 0.1 eV, or by 0.3 for an early metal's d and 0.7 for a metal's p."}, "notes": ["Our DFT code projects the states on free atoms' orbitals, made orthogonal by Löwdin's method, and our own script averages over energy, so counts and shares are approximate."], "caution": "Some of these results are doubtful; see the notes after them.", "structure": {"cell": {"a": 4.772, "b": 8.148, "c": 15.802}, "sites": [["Ba", "8f", 0, 0.1647, 0.3903], ["As", "4a", 0, 0, 0]], "relaxed_in": "r²SCAN+rVV10", "starting_structure": "a calculated one from the Alexandria database"}, "values": {"filled_shells": null, "shares_at_the_fermi_level_percent": null}, "ground_state": {"method": "r²SCAN+rVV10", "program": "our DFT code", "energy_above_hull_meV_per_atom": 71, "magnetic_order": "ferromagnetic", "kind_of_order_is_decided_in_this_method": false}, "notes_on_the_results": {"notes": ["A run for this analysis departs from the ground state's: a moment differs by 0.83 μB. So one of the two isn't converged, or they are in different states. For that reason its figures, which follow, don't count as the crystal's values. Filled states per atom, of the shells that this analysis covers, with their centre, and in brackets their mean energies around the 10% and the 90% mark: Ba 5p, 6.0 electrons at −14.22 eV (−14.49 to −14.09); As 4s, 1.8 electrons at −9.63 eV (−10.94 to −9.40); As 4p, 5.0 electrons at −1.73 eV (−2.46 to −1.32). Energies are from the Fermi level, and states are counted down to −17 eV. A shell may have gaps between its marks, and a little weight in a distant band can pull either one far out.", "A run for this analysis departs from the ground state's: a moment differs by 0.83 μB. So one of the two isn't converged, or they are in different states. For that reason its figures, which follow, don't count as the crystal's values. States at the Fermi level, per eV and per atom of each element: Ba 5d 0.258, As 4s 0.004 and As 4p 0.105. So the states there are 52% Ba 5d, 11% As 4p and 37% in other orbitals. The d shell of Ba is wide enough to take in part of its neighbours' states, so its share can be too high. All the states, of both spins, per eV and atom: 0.330 at the Fermi level. Below it they average 0.536 over 0.3 eV and 0.571 over 1.5 eV, and above it 0.647 and 0.968. Averaged over about 0.1 eV, the curve that gives those means has 0.568 at its own Fermi level, so the figures at the Fermi level depend much on how the states are smeared and sampled. Within 1.5 eV of the Fermi level, and averaged over about 0.1 eV, that density is highest (3.75) at the lower end of that range. It is lowest (0.012) at −1.15 eV.", "The remaining notes are on the crystal's structure and ground state.", "Another structure of this formula, one from the Materials Project in space group I4/mmm, lies 6 meV per atom below the crystal.", "The magnetic order is undecided, since a rougher run with opposed spins, which are slight within the atomic spheres, ended near or below parallel spins and wasn't followed up. DFT often gives a metal weak moments that the real one lacks, so this one's may not be real."]}, "run_times": {"this_property": ["Our DFT code, r²SCAN+rVV10 single point with density of states, 8 runs (6 atoms, 1,280-point k-mesh for the density of states, spin-polarised): from 47 s (243 k-points) to 3.9 min (676 k-points) on 16 vCPUs, summing to 15 min.", "Of these, the runs added for the analysis of the shells (methods run: r²SCAN+rVV10) used 2.0 vCPU-hours.", "Of these, the runs added for the analysis of the Fermi level (methods run: r²SCAN+rVV10) used 2.0 vCPU-hours.", "A calculation may also rest on runs that weren't added for it."]}}